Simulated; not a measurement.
{"formula": "HgV2(P2O7)2", "space_group": "P-1", "property": "band gap", "method": {"name": "HSE06, without phonons or spin–orbit coupling, but for the values that name the coupling", "program": "dft", "known_error": "In our tests on seven magnetic oxides of Ti or V, HSE06's gap was 0.9 to 2.2 eV wider than the measured one."}, "notes": ["The least direct gap is taken within one spin.", "Excitations within a partly filled d shell can absorb light far below this gap.", "That is with the moments along c, and is only an estimate, since a magnet's band edges may be other states in the two methods.", "The remaining notes are on the crystal's structure and ground state.", "r²SCAN+U can choose the wrong magnetic order, or give one to a crystal that really has none."], "caution": "The crystal's structure or ground state is in some doubt; see the notes after the results.", "structure": {"cell": {"a": 4.86, "b": 6.916, "c": 8.114, "alpha": 93.03, "beta": 93.28, "gamma": 106.1}, "sites": [["Hg", "1a", 0, 0, 0], ["V", "1b", 0, 0, 0.5], ["V", "1e", 0.5, 0.5, 0], ["P", "2i", 0.0286, 0.6406, 0.7577], ["P", "2i", 0.3804, 0.7576, 0.3071], ["O", "2i", 0.1234, 0.8188, 0.6589], ["O", "2i", 0.1332, 0.3034, 0.0901], ["O", "2i", 0.1737, 0.8873, 0.3108], ["O", "2i", 0.2071, 0.5317, 0.3479], ["O", "2i", 0.2673, 0.5569, 0.8169], ["O", "2i", 0.3747, 0.1918, 0.5623], ["O", "2i", 0.4702, 0.742, 0.1293]], "relaxed_in": "r²SCAN+U (U = 1 eV on V)", "starting_structure": "a measured one from the Crystallography Open Database"}, "values": {"band_gap_eV": 2.52, "gap_type": "between opposite spins", "valence_top_at": "Γ", "conduction_bottom_at": "Γ", "least_direct_gap_eV": 2.71, "least_direct_gap_at": "Γ", "band_gap_with_spin_orbit_eV": 2.53, "sizes_of_the_largest_moments_within_atomic_spheres_μB": {"V": 1.54}}, "ground_state": {"method": "r²SCAN+U", "program": "dft", "energy_above_hull_meV_per_atom": 0, "band_gap_eV": 1.21, "band_gap_with_spin_orbit_eV": 1.22, "magnetic_order": "ferromagnetic", "kind_of_order_is_decided_in_this_method": false}, "notes_on_the_results": {"notes": ["The valence top is in the majority spin, and the conduction bottom in the other.", "The gap with spin–orbit coupling is HSE06's, plus the 0.01 eV that the coupling adds to the gap in r²SCAN+U on this structure.", "The remaining notes are on the crystal's structure and ground state.", "The magnetic order is undecided, since the lowest states are too close to rank with confidence.", "The gap depends on the order: in r²SCAN+U and on the same k-points, another state, with opposed spins and no net moment, has a gap that is 0.11 eV wider."]}, "run_times": {"this_property": ["HSE06 single point with band energies (21 atoms, 30 k-points, bands at 8 k-points, spin-polarised): 1.7 min on 16 vCPUs (AMD EPYC)."]}}